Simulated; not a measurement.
{"formula": "GdLuCu2Ge2", "space_group": "P3m1", "property": "Mössbauer parameters", "of": {"nucleus": "155Gd"}, "method": {"name": "r²SCAN", "program": "dft", "known_error": "In our tests its isomer shifts missed 17 measured ones by 0.02 mm/s on average, of a range of 0.7."}, "notes": ["The parameters are for atoms at rest. Velocities are for the γ ray of 86.5 keV. The coupling is eQVzz, for the ground level's tabulated quadrupole moment Q of +1270 mb (Stone, IAEA, INDC(NDS)-0833, 2021).", "The isomer shift is against a source in SmPd₃, from the density at the nucleus by a straight line that is fitted to the measured shifts of 17 sites. Thirteen of those sites are in closely related silicides, and none is in an oxide. In our tests on three metals, Vzz was 0.4 to 1.6 times the measured one.", "Spin–orbit coupling is left out, which can move the gradients at and beside Gd and Lu. In our tests it moved some heavy elements' by next to nothing, and Bi's in Bi₂Se₃ by over half.", "The gradients are those of the magnetic state, whose order, uneven filling of the orbitals or slight distortion can give a site a gradient or an asymmetry that the structure's symmetry forbids.", "The remaining notes are on the crystal's structure and ground state.", "r²SCAN can choose the wrong magnetic order in a metal."], "caution": "The crystal's structure or ground state is in some doubt; see the notes after the results.", "structure": {"cell": {"a": 4.21, "c": 7.245}, "sites": [["Gd", "1a", 0, 0, 0], ["Lu", "1a", 0, 0, 0.498], ["Cu", "1b", "1/3", "2/3", 0.2972], ["Cu", "1c", "2/3", "1/3", 0.7571], ["Ge", "1b", "1/3", "2/3", 0.7178], ["Ge", "1c", "2/3", "1/3", 0.2358]], "relaxed_in": "r²SCAN", "starting_structure": "a calculated one from the Open Quantum Materials Database"}, "values": {"sites": {"Gd": {"isomer_shift_mm_per_s": 0.51, "quadrupole_coupling_mm_per_s": -1.09, "Vzz_1e21_V_per_m2": -2.48, "asymmetry": 0, "Vzz_axis": "along c"}}}, "ground_state": {"method": "r²SCAN", "program": "dft", "energy_above_hull_meV_per_atom": 0, "magnetic_order": "antiferromagnetic", "kind_of_order_is_decided_in_this_method": false}, "notes_on_the_results": {"notes": ["No hyperfine field is given, since in our tests at Eu and Gd its contact part was 3 to 8 times the whole measured field.", "The remaining notes are on the crystal's structure and ground state.", "The magnetic order is undecided, since the lowest states are too close to rank with confidence."]}, "run_times": {"this_property": ["r²SCAN single point with electric field gradients, 2 runs (12 atoms, spin-polarised): 86 s (576 k-points) and 3.0 min (900 k-points) on 16 vCPUs (Intel Xeon)."]}}